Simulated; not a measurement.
{"formula": "MgCu2", "space_group": "Fd-3m", "property": "relaxed structure and ground state", "method": {"name": "revPBE+D3", "program": "dft", "in_general": "The crystal is relaxed with density functional theory in a plane-wave PAW code, using revPBE+D3, with spin. That is revPBE, a GGA functional, with the D3(BJ) correction for dispersion forces. DFT starts from a learned potential's guess (PET-MAD or PET-OMat) where that lies near the starting structure, and from the starting structure too where the guess goes far. A few collinear magnetic orders are tried wherever a moment survives, and the relaxation keeps the starting symmetry unless such an order lowers it. All this is at 0 K, for perfectly ordered crystals, without zero-point energy, spin–orbit coupling or a Hubbard U."}, "values": {"volume_Å3_per_atom": 13.37, "density_g_per_cm3": 6.27, "formation_energy_eV_per_atom": -0.112, "band_gap_eV": 0.0, "magnetic_order": "none"}, "structure": {"origin_choice": 2, "cell": {"a": 6.847}, "sites": [["Mg", "8a", 0.125, 0.125, 0.125], ["Cu", "16d", 0.5, 0.5, 0.5]], "relaxed_in": "revPBE+D3", "starting_structure": "a measured one from the Crystallography Open Database", "before_relaxation": {"space_group": "Fd-3m", "origin_choice": 2, "cell": {"a": 7.021}, "sites": [["Mg", "8a", 0.125, 0.125, 0.125], ["Cu", "16d", 0.5, 0.5, 0.5]]}}, "measured": ["Measured at an unlisted temperature: a = 7.021 Å (Zeitschrift für Metallkunde 43, 396, 1952; COD 1524810). The relaxed volume is 7.2% smaller."], "notes_on_the_results": {"notes": ["Relaxed MgCu₂: space group Fd-3m, 6 atoms in the primitive cell, 13.37 Å³ per atom, 6.27 g/cm³", "Neighbours: Mg has 12 Cu at 2.84 Å and 4 Mg at 2.96 Å. Cu has 6 Cu at 2.42 Å and 6 Mg at 2.84 Å [icosahedron].", "Formation energy: −0.112 eV per atom, from hcp Mg (space group P6_3/mmc) and fcc Cu (space group Fm-3m).", "Magnetism: no moments. No lower state came from starting with parallel spins.", "Band gap (revPBE+D3): none, so it is a metal. The density of states at the Fermi level, averaged over about 0.1 eV, is 0.40 per eV per atom."]}, "run_times": {"this_calculation": ["revPBE+D3 single point, 5 runs (6 atoms): from 3 s (432 k-points, light settings) to 9 s (432 k-points, spin-polarised, light settings) on 4 vCPUs (AMD EPYC), summing to 29 s.", "revPBE+D3 relaxation (6 atoms, 432 k-points, 5 steps): 13 s on 4 vCPUs (AMD EPYC).", "revPBE+D3 single point with band energies (6 atoms, 8×8×8 k-mesh, bands at 108 k-points): 9 s on 4 vCPUs (AMD EPYC).", "s-dftd3, D3 dispersion energies at several volumes (6 atoms): 1 s on 4 vCPUs (AMD EPYC).", "Together these used 3.5 vCPU-minutes."]}}